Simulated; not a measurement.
{"formula": "MgTiSn(PO4)3", "space_group": "R3c", "property": "relaxed structure and formation energy", "method": {"name": "r²SCAN+U (U = 1.4 eV on Ti)", "program": "dft", "known_error": "On oxides and halides with a U in our tests, it missed measured formation enthalpies by 0.03 eV per atom and volumes by 1% on average. Its competing phases and elements may have used any of our builds. Put on one zero, their energies agreed within 0.13 meV per atom in nine of ten, but about one magnetic run in fifty ended in another state."}, "notes": ["A learned potential took the relaxation's first steps, and DFT finished it. No distortion of lower symmetry was looked for, except any that an order of spins or orbitals brings, so the crystal may be unstable against one.", "The values with spin–orbit coupling rest on a further run, with no atom moved and the spins started along c. All the others leave it out.", "The hull is built from a list of measured and predicted phases of these elements, in the same method. Most of those were relaxed by a learned potential and then loosely by DFT, which in a few left the potential's cell as it was.", "The energies of the metals with a U, and of O₂, F₂ and Cl₂, each have a shift that is fitted to measured formation enthalpies.", "A label such as O1 counts that element's sites, in the structure's order.", "Our list of phases has no other structure of this formula, so none was compared.", "The relaxed crystal is itself among the listed phases, one from the Materials Project.", "In our tests on six oxides and oxyhalides of Ti or V with one d electron, the gap in r²SCAN with a U was 0.1 to 0.7 eV too narrow in three, but about 0.8 too wide in the three whose measured gaps are only 0.1 to 0.2 eV.", "r²SCAN+U can choose the wrong magnetic order, or give one to a crystal that really has none.", "A U can give moments to a compound with one d electron that really has none, as it does the metal SrVO₃, and VO₂, whose ions really pair."], "caution": "Some of these results are doubtful; see the notes after them.", "structure": {"cell": {"a": 8.684, "c": 20.731}, "sites": [["Mg", "6a", 0, 0, -0.0003], ["Ti", "6a", 0, 0, 0.1394], ["Sn", "6a", 0, 0, 0.3516], ["P", "18b", -0.0012, 0.2975, 0.2446], ["O", "18b", 0.013, 0.1789, 0.9208], ["O", "18b", 0.1304, 0.4647, 0.9732], ["O", "18b", 0.1409, 0.4605, 0.8517], ["O", "18b", 0.1637, 0.4832, 0.2374]], "relaxed_in": "r²SCAN+U (U = 1.4 eV on Ti)", "before_relaxation": {"source": "a calculated one from the Materials Project", "space_group": "R3c", "cell": {"a": 8.763, "c": 21.033}, "sites": [["Mg", "6a", 0, 0, 0], ["Ti", "6a", 0, 0, 0.1398], ["Sn", "6a", 0, 0, 0.3503], ["P", "18b", 0.0005, 0.2983, 0.2444], ["O", "18b", 0.0128, 0.1798, 0.9196], ["O", "18b", 0.128, 0.4612, 0.9732], ["O", "18b", 0.1393, 0.4655, 0.8521], ["O", "18b", 0.1665, 0.4841, 0.2379]]}}, "values": {"formation_energy_eV_per_atom": -2.63, "energy_above_hull_meV_per_atom": 39, "band_gap_eV": 1.57, "gap_is_direct": true, "least_direct_gap_eV": 1.57, "density_g_per_cm3": 3.5, "volume_Å3_per_atom": 12.54, "magnetic_order": "ferromagnetic", "kind_of_order_is_decided_in_this_method": false, "net_moment_μB_per_formula_unit": 1.0, "formation_energy_with_spin_orbit_eV_per_atom": -2.629, "band_gap_with_spin_orbit_eV": 1.58, "dimensions_of_bonding": 3, "is_polar": true, "nearest_neighbours_Å": {"P–O": 1.51, "Ti–O": 1.98, "Sn–O": 1.99, "Mg–O": 2.13}, "neighbours": {"Mg": "6 O (3 at 2.13 and 3 at 2.22 Å)", "Ti": "6 O (3 at 1.98 and 3 at 2.09 Å) [TiO₆ octahedron, angles 79 to 99°]", "Sn": "6 O (3 at 1.99 and 3 at 2.08 Å) [SnO₆ octahedron, angles 77 to 100°]", "P": "4 O at 1.51 to 1.57 Å", "O1": "1 P at 1.57 Å, 1 Sn at 2.08 Å and 1 Mg at 2.22 Å", "O2": "1 P at 1.53 Å and 1 Sn at 1.99 Å (P–O–Sn 151°)", "O3": "1 P at 1.51 Å and 1 Ti at 1.98 Å (P–O–Ti 153°)", "O4": "1 P at 1.54 Å, 1 Ti at 2.09 Å and 1 Mg at 2.13 Å"}, "shortest_distances_of_other_pairs_Å": {"Mg–Ti": 2.89, "Mg–Sn": 3.07}, "lowest_mixture_of_other_formulas": [{"formula": "Ti4Sn(PO4)6", "space_group": "R-3", "share_of_atoms": 0.486, "formation_energy_eV_per_atom": -2.755, "structure_is_by_analogy": true}, {"formula": "Mg2P2O7", "space_group": "P2_1/c", "share_of_atoms": 0.306, "formation_energy_eV_per_atom": -2.866, "structure_is_from": "the Materials Project"}, {"formula": "SnPO4", "space_group": "P2_1/c", "share_of_atoms": 0.167, "formation_energy_eV_per_atom": -2.233, "structure_is_by_analogy": true}, {"formula": "SnO2", "space_group": "P4_2/mnm", "share_of_atoms": 0.042, "formation_energy_eV_per_atom": -1.968, "structure_is_from": "the Materials Project"}], "energy_above_that_mixture_meV_per_atom": 39}, "notes_on_the_results": {"notes": ["The lowest orders that were compared lie within 1 meV per magnetic atom of each other, so in this method the crystal would order only below about 10 K, if at all, unless other pairs of spins couple more strongly.", "Through its 6 O, Mg shares faces with 1 Ti and 1 Sn, and corners with 6 P. Through its 6 O, Ti shares a face with 1 Mg, and corners with 6 P. Through its 6 O, Sn shares a face with 1 Mg, and corners with 6 P. Through its 4 O, P shares corners with 2 Mg, 2 Ti and 2 Sn.", "The formation energy is relative to hcp Mg, Ti's fitted energy, grey Sn, black P (measured enthalpies usually start from red P or else from white P, which lies higher) and O₂'s fitted energy.", "The magnetic order is undecided, since the lowest states are too close to rank with confidence.", "Occupations of the d shells' natural orbitals, out of 1 for each spin, with U = 1.4 eV on Ti: Ti, majority 0.98, 0.20 × 2, 0.10 × 2 and minority 0.19 × 2, 0.09 × 2, 0.06.", "The electrons with a U may settle in several states, and this is the lowest that a search found in this cell.", "The band gap is direct, at Γ. Both edges of the gap belong to the majority spin."]}, "run_times": {"relaxation_and_ground_state": ["The learned potential PET-MAD, first guess at the structure, which DFT may not use (36 atoms): 14 s on 4 vCPUs (Intel Xeon).", "r²SCAN+U single point, 6 runs (36 atoms): from 19 s (3×3×3 k-mesh, light settings) to 49 s (3×3×3 k-mesh, spin-polarised) on 4 vCPUs (AMD EPYC), summing to 3.3 min.", "r²SCAN+U single point, 9 runs (spin-polarised): from 13 s (36 atoms, 3×3×3 k-mesh, light settings) to 2.9 min (72 atoms, 64 k-points) on 16 vCPUs (AMD EPYC), summing to 6.7 min.", "r²SCAN+U search for the lowest filling of the orbitals, 2 runs (36 atoms, 9 k-points, spin-polarised, light settings): 30 s to 2.3 min each on 4 vCPUs (AMD EPYC).", "r²SCAN+U relaxation (36 atoms, 3×3×3 k-mesh, spin-polarised, 7 steps): 35 s on 16 vCPUs (AMD EPYC).", "r²SCAN+U single point with band energies, 3 runs (36 atoms, spin-polarised): from 17 s (16 k-points, bands at 10 k-points) to 57 s (128 k-points, bands at 35 k-points) on 16 vCPUs (AMD EPYC), summing to 1.8 min.", "r²SCAN+U+SOC single point with band energies (36 atoms, 16 k-points, bands at 10 k-points): 24 s on 16 vCPUs (AMD EPYC).", "Together these used 2.9 vCPU-hours."]}}